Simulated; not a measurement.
{"formula": "Rh2MnSn", "space_group": "Fm-3m", "property": "optical response and colour of a metal", "method": {"name": "r²SCAN", "program": "dft", "known_error": "In our tests on 21 metals, its reflectance near 633 nm missed the measured one by 4 percentage points in the median, but by 19 to 28 in copper, TiN and AuAl₂, and in an earlier test by 38 in VN."}, "notes": ["The spectrum is that of independent particles, without local fields or spin–orbit coupling. The free electrons' damping isn't calculated, but taken as 0.1 eV. The transitions between bands are smeared by 0.1 eV, and their lifetimes, which would smooth peaks and dips, are left out.", "A reflectance is a flat surface's at normal incidence, and the colour is that of its mirror reflection in daylight. They and ε are means over polarisations. The film is free-standing and has that mean ε, and the sunlight is AM1.5G. The sphere is far smaller than the wavelength, and a value for a range is a mean over photon energy. The dip is the lowest clear local minimum from 390 to 750 nm, and its place is only rough.", "These are the figures of the magnetic order that is given, and can change much with that order. The plasma energy and colour can be far off if the moments are false.", "The lowest plasmon is taken as the first energy at which ε₁ rises through zero with an ε₂ under 2, or under 5 if that zero is sharp. The strongest peak of energy loss can lie far higher.", "The remaining notes are on the crystal's structure and ground state.", "r²SCAN can give a metal moments that are too large, or that the real one lacks, and can choose the wrong order."], "structure": {"cell": {"a": 6.253}, "sites": [["Rh", "8c", 0.25, 0.25, 0.25], ["Mn", "4a", 0, 0, 0], ["Sn", "4b", 0.5, 0.5, 0.5]], "relaxed_in": "r²SCAN", "starting_structure": "a calculated one from the Alexandria database"}, "values": {"unscreened_plasma_energy_of_free_electrons_eV": 4.86, "lowest_plasmon_eV": 6.14, "interband_onset_eV": null, "reflectance_percent": {"450 nm": 38, "550 nm": 44, "633 nm": 46, "650 nm": 46}, "permittivity_at_633_nm": {"ε1": 2.9, "ε2": 15}, "dip_in_reflectance": {"wavelength_nm": 440, "reflectance_percent": 37}, "interband_ε2": {"0.5 eV": 29, "0.75 eV": 21, "1 eV": 15, "1.25 eV": 16, "1.5 eV": 16, "2 eV": 14, "3 eV": 11, "5 eV": 10}, "colour_CIELAB": {"L*": 72, "a*": -2, "b*": 5, "C*": 6}, "sunlight_absorbed_by_an_opaque_piece_percent": 49, "daylight_through_a_10_nm_film_percent": 31, "absorption_of_a_small_sphere_in_water_um2_per_um3": {"400 to 700 nm": 16, "700 to 1350 nm": 7.8}, "mean_interband_ε2_from_800_to_2500_nm": 19}, "ground_state": {"method": "r²SCAN", "program": "dft", "energy_above_hull_meV_per_atom": 0, "magnetic_order": "ferromagnetic"}, "notes_on_the_results": {"notes": ["The mean ε₁ first rises through zero at 1.24 eV, but with an ε₂ of 17 that is too damped to count as a plasmon. The lowest zero that is sharp, or has little loss, is the plasmon at 6.14 eV.", "Up to 8 eV, the mean ε₂ of the transitions between bands has a local peak of 15 at 4.0 eV. It is already over 1 at 0.3 eV, the lowest energy that is looked at, so no onset is given. A clear window, in which it stays under 1 just above the plasmon, is looked for only where the plasmon lies under 5 eV.", "The absorption of a small sphere of it in water has no strong, clear peak between 0.5 and 5 eV, but rises to 51 μm² per μm³ by 5 eV. The sphere's plasmon needs ε₁ near −3.5 and a small ε₂.", "The remaining notes are on the crystal's structure and ground state.", "The crystal's relaxation began in space group I4/mmm with 4 atoms in the primitive cell, and ended within 0.03 Å of the higher symmetry of space group Fm-3m."]}, "run_times": {"this_property": ["r²SCAN single point with independent-particle optics (4 atoms, 15×15×15 k-mesh, 71 bands, k·p interpolation between the k-points, spin-polarised): 67 s on 4 vCPUs (AMD EPYC)."]}}